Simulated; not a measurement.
{"formula": "Cu3Ga7Se12", "space_group": "Cm", "property": "relaxed structure and formation energy", "method": {"name": "r²SCAN", "program": "dft", "known_error": "On compounds other than oxides and halides in our tests, it missed measured formation enthalpies by 0.06 eV per atom and volumes by 1.6% on average. Its competing phases and elements may have used any of our builds. Put on one zero, their energies agreed within 0.13 meV per atom in nine of ten, but about one magnetic run in fifty ended in another state."}, "notes": ["A learned potential took the relaxation's first steps, and DFT finished it. No distortion of lower symmetry was looked for, except any that an order of spins or orbitals brings, so the crystal may be unstable against one.", "The hull is built from a list of measured and predicted phases of these elements, in the same method. Most of those were relaxed by a learned potential and then loosely by DFT, which in a few left the potential's cell as it was.", "In our tests the cohesive energies of 22 transition metals missed by 0.4 eV per atom on average, and a compound carries its elements' errors in proportion.", "A label such as Cu1 counts that element's sites, in the structure's order.", "The formation energy is relative to fcc Cu, α-Ga and trigonal Se.", "Our list of phases has no other structure of this formula, so none was compared.", "The relaxed crystal is itself among the listed phases, one from the Materials Project.", "r²SCAN puts Cu's and Ag's filled d levels too high, so such a compound's gap is typically 0.6 to 1.1 eV too narrow, and can close."], "caution": "Some of these results are doubtful; see the notes after them.", "values": {"formation_energy_eV_per_atom": -0.602, "energy_above_hull_meV_per_atom": 32, "cohesive_energy_eV_per_atom": 3.41, "band_gap_eV": 0.0, "states_at_fermi_level_per_eV_per_atom": 0.018, "unenhanced_sommerfeld_coefficient_mJ_per_K2_per_mol_of_atoms": 0.04, "density_g_per_cm3": 5.23, "volume_Å3_per_atom": 23.49, "magnetic_order": "none", "dimensions_of_bonding": 3, "is_polar": true, "nearest_neighbours_Å": {"Ga–Se": 2.31, "Cu–Se": 2.35}, "neighbours": {"Cu1, Cu2 and Cu3": "4 Se at 2.35 to 2.47 Å [CuSe₄ tetrahedron, angles 105 to 114°]", "Ga1, Ga2, Ga3, Ga4, Ga5, Ga6 and Ga7": "4 Se at 2.31 to 2.56 Å [GaSe₄ tetrahedron, angles 102 to 117°]", "Se1 and Se10": "2 Ga at 2.31 to 2.38 Å (104 to 108° apart)", "Se2 and Se11": "1 Cu at 2.43 to 2.47 Å and 3 Ga at 2.48 to 2.56 Å", "Se3": "1 Cu at 2.37 Å and 2 Ga at 2.40 Å", "Se4, Se7 and Se8": "3 Ga at 2.40 to 2.50 Å", "Se5, Se6 and Se12": "2 Ga at 2.39 to 2.48 Å and 2 Cu at 2.38 to 2.43 Å", "Se9": "3 Cu (1 at 2.35 and 2 at 2.37 Å) and 1 Ga at 2.36 Å"}, "shortest_distances_of_other_pairs_Å": {"Ga–Ga": 3.68, "Cu–Ga": 3.77, "Cu–Cu": 3.9}, "lowest_mixture_of_other_formulas": [{"formula": "CuGaSe2", "space_group": "I-42d", "share_of_atoms": 0.545, "formation_energy_eV_per_atom": -0.575, "structure_is_from": "the Materials Project"}, {"formula": "Ga2Se3", "space_group": "Cc", "share_of_atoms": 0.455, "formation_energy_eV_per_atom": -0.704, "structure_is_from": "the Materials Project"}], "energy_above_that_mixture_meV_per_atom": 32}, "structure": {"cell": {"a": 20.608, "b": 3.901, "c": 15.646, "beta": 124.74}, "sites": [["Cu", "2a", 0, 0, 0], ["Cu", "2a", 0.0026, 0, 0.258], ["Cu", "2a", 0.336, 0, 0.2593], ["Ga", "2a", 0.3256, 0, 0.7466], ["Ga", "2a", 0.3352, 0, 0.9888], ["Ga", "2a", 0.6622, 0, 0.4964], ["Ga", "2a", 0.6649, 0, 1.0006], ["Ga", "2a", 0.6736, 0, 0.2563], ["Ga", "2a", 0.9947, 0, 0.4927], ["Ga", "2a", 0.9982, 0, 0.7372], ["Se", "2a", 0.2457, 0, 0.8074], ["Se", "2a", 0.255, 0, 0.0669], ["Se", "2a", 0.2558, 0, 0.3232], ["Se", "2a", 0.2528, 0, 0.5575], ["Se", "2a", 0.5828, 0, 0.0636], ["Se", "2a", 0.5828, 0, 0.3099], ["Se", "2a", 0.5867, 0, 0.5698], ["Se", "2a", 0.5879, 0, 0.8115], ["Se", "2a", 0.9153, 0, 0.3094], ["Se", "2a", 0.915, 0, 0.558], ["Se", "2a", 0.9181, 0, 0.8111], ["Se", "2a", 0.9214, 0, 0.0689]], "relaxed_in": "r²SCAN", "before_relaxation": {"source": "a calculated one from the Materials Project", "space_group": "Cm", "cell": {"a": 20.848, "b": 3.919, "c": 15.777, "beta": 124.33}, "sites": [["Cu", "2a", 0, 0, 0], ["Cu", "2a", 0.0002, 0, 0.2545], ["Cu", "2a", 0.336, 0, 0.2563], ["Ga", "2a", 0.3254, 0, 0.7466], ["Ga", "2a", 0.3342, 0, 0.9894], ["Ga", "2a", 0.6622, 0, 0.4956], ["Ga", "2a", 0.6623, 0, 0.9969], ["Ga", "2a", 0.6707, 0, 0.2528], ["Ga", "2a", 0.9943, 0, 0.4924], ["Ga", "2a", 0.9966, 0, 0.7371], ["Se", "2a", 0.2461, 0, 0.8085], ["Se", "2a", 0.2532, 0, 0.0664], ["Se", "2a", 0.2531, 0, 0.3166], ["Se", "2a", 0.2534, 0, 0.5569], ["Se", "2a", 0.5803, 0, 0.0606], ["Se", "2a", 0.581, 0, 0.3088], ["Se", "2a", 0.5866, 0, 0.5698], ["Se", "2a", 0.5866, 0, 0.8084], ["Se", "2a", 0.9148, 0, 0.3088], ["Se", "2a", 0.9147, 0, 0.5584], ["Se", "2a", 0.918, 0, 0.8128], ["Se", "2a", 0.9211, 0, 0.0682]]}}, "notes_on_the_results": {"notes": ["The states at the Fermi level are averaged over about 0.1 eV. The mesh of k-points doesn't resolve so few, so they and the Sommerfeld coefficient are only rough.", "Through its 4 Se, Cu1 shares corners with 3 Cu (Cu–Se–Cu 109 to 112°) and 9 Ga. Through its 4 Se, Cu2 shares corners with 5 Cu (Cu–Se–Cu 110 to 114°) and 7 Ga. Through its 4 Se, Cu3 shares corners with 4 Cu (Cu–Se–Cu 111 to 114°) and 7 Ga. Through its 4 Se, each Ga shares corners with 1 to 6 Cu and 4 to 7 Ga (Ga–Se–Ga 102 to 111°).", "No lower state came from starting with parallel spins.", "Any gap is under 0.05 eV, as the valence and conduction bands touch or nearly do."]}, "run_times": {"relaxation_and_ground_state": ["The learned potential PET-MAD, first guess at the structure, which DFT may not use (22 atoms): 11 s on 4 vCPUs (AMD EPYC).", "r²SCAN single point, 5 runs (22 atoms): from 20 s (81 k-points, light settings) to 68 s (225 k-points) on 16 vCPUs (AMD EPYC), summing to 3.2 min.", "r²SCAN relaxation (22 atoms, 80 k-points, 6 steps): 57 s on 16 vCPUs (AMD EPYC).", "r²SCAN single point with band energies, 3 runs (22 atoms, 96 k-points): from 39 s (bands at 21 k-points) to 76 s (bands at 132 k-points) on 16 vCPUs (AMD EPYC), summing to 2.6 min.", "Together these used 1.8 vCPU-hours."]}}